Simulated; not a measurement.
{"formula": "Au8Al", "space_group": "I4/mmm", "property": "plasma frequency and Fermi velocity", "method": {"name": "r²SCAN", "program": "The DFT code and BoltzTraP2 26.3.1", "known_error": "In our tests on 28 metals, its plasma frequencies missed the measured ones by 13% in the median and were mostly too high, most of all in the magnets Fe and FeSn, at 1.7 and 2.6 times the measured."}, "notes": ["BoltzTraP2 interpolated the bands from 5832 irreducible k-points. The sums over the Fermi surface are at 300 K, without spin–orbit coupling. The plasma frequency is Drude's, unscreened. All electrons are taken to have one mean free path λ, which isn't calculated. Correlations that make electrons heavier are left out."], "caution": "The crystal's structure or ground state is in some doubt; see the notes after the results.", "values": {"plasma_frequency_eV": 7.2, "rms_fermi_velocity_1e5_m_per_s": 10.8, "resistivity_times_mean_free_path_1e-16_ohm_m2": 10.7, "lowest_plasma_frequency_eV": 7.07, "highest_plasma_frequency_eV": 7.46, "resistivity_times_mean_free_path_along_best_axis_1e-16_ohm_m2": 9.88, "resistivity_times_mean_free_path_along_worst_axis_1e-16_ohm_m2": 11.1}, "structure": {"cell": {"a": 8.749, "c": 4.047}, "sites": [["Au", "8h", 0.3389, 0.3389, 0], ["Au", "8i", 0.3288, 0, 0], ["Al", "2a", 0, 0, 0]], "relaxed_in": "r²SCAN", "starting_structure": "a calculated one from the Alexandria database"}, "ground_state": {"method": "r²SCAN", "program": "dft", "energy_above_hull_meV_per_atom": 28, "magnetic_order": "none"}, "notes_on_the_results": {"notes": ["The plasma frequency is 7.07 eV in the ab plane and 7.46 along c, with a root mean square of 7.20. On their own k-mesh, these sums have 0.29 states per eV and atom at the Fermi level.", "The resistivity times λ is 11.1 × 10⁻¹⁶ Ω m² in the ab plane and 9.88 along c, with a harmonic mean of 10.7.", "The remaining notes are on the crystal's structure and ground state.", "The crystal's relaxation moved far from the starting structure."]}, "run_times": {"this_property": ["r²SCAN single point with band energies (9 atoms, 320 k-points, bands at 78 k-points): 18 s on 4 vCPUs (AMD EPYC).", "r²SCAN single point with band energies, 18 runs (9 atoms, 320 k-points): from 10 s (bands at 150 k-points) to 19 s (bands at 833 k-points) on 16 vCPUs (AMD EPYC), summing to 4.7 min.", "BoltzTraP2, band interpolation and Boltzmann transport, 5 runs (9 atoms, 5 bands): from 10 s (150 irreducible k-points) to 42 s (2,112 irreducible k-points) on 4 vCPUs (AMD EPYC), summing to 93 s.", "BoltzTraP2, band interpolation and Boltzmann transport (9 atoms, 5 bands, 5,832 irreducible k-points): 3.2 min on 32 vCPUs (AMD EPYC).", "Together these used 3.1 vCPU-hours."]}}